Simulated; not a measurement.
{"formula": "Fe2IrZn", "space_group": "P4/mmm", "property": "magnetic moments under pressure", "method": {"name": "r²SCAN, from cells of slightly less and more volume with the shape and atoms relaxed, at 0 K", "program": "dft", "known_error": "In our tests of r²SCAN on three strongly magnetic metals, the net moment's fall with pressure was within 12% of the measured one in two of them, but three times too small in YFe₂, and in 29 crystals whose d ln m/d ln V was 1 or more, another meta-GGA found no magnetic order in half, and typically differed by a factor of two in the rest."}, "notes": ["The values leave out spin–orbit coupling.", "The remaining notes are on the crystal's structure and ground state.", "r²SCAN puts the magnetic metals Cr, Fe and Co too low in energy beside many of their compounds, so one that has been made can seem unstable, most of all where that element is among its competing phases.", "r²SCAN can give a metal moments that are too large, or that the real one lacks, and can choose the wrong order."], "values": {"log_moment_slope_with_log_volume": 0.5, "hydrostatic_bulk_modulus_GPa": 194}, "structure": {"cell": {"a": 3.665, "c": 3.87}, "sites": [["Fe", "2e", 0, 0.5, 0.5], ["Ir", "1a", 0, 0, 0], ["Zn", "1c", 0.5, 0.5, 0]], "relaxed_in": "r²SCAN", "starting_structure": "a calculated one from the Alexandria database"}, "ground_state": {"method": "r²SCAN", "program": "dft", "energy_above_hull_meV_per_atom": 61, "magnetic_order": "ferromagnetic"}, "notes_on_the_results": {"notes": ["With 2% less and more volume (steps of 0.02 in ln V), and the shape and atoms relaxed, in the same magnetic order, the pressure changes by +4.04 and −3.72 GPa, which is a bulk modulus of 194 GPa. Each 1% of volume changes a by 0.32% and c by 0.37%.", "The integral of the spin density's size, which is 1.77 μB per atom, changes by −1.07% when squeezed and by +0.93% when stretched, so d ln m/d ln V is 0.50. The net moment changes by −0.055 and +0.045 μB per formula unit."]}, "run_times": {"this_property": ["r²SCAN relaxation in a fixed cell, 7 runs (4 atoms, 3,888 k-points, spin-polarised, 1 step): 7 to 17 s each on 16 vCPUs, summing to 79 s."]}}